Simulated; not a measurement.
{"formula": "Mg6Ag3Ga", "space_group": "P2_1/m", "property": "relaxed structure and formation energy", "method": {"name": "r²SCAN", "program": "dft", "known_error": "On alloys and other crystals with few anions or none in our tests, it missed measured formation enthalpies by 0.05 eV per atom and volumes by 1.5% on average. Its competing phases and elements may have used any of our builds. Put on one zero, their energies agreed within 0.13 meV per atom in nine of ten, but about one magnetic run in fifty ended in another state."}, "notes": ["The hull is built from a list of measured and predicted phases of these elements, in the same method. Most of those were relaxed by a learned potential and then loosely by DFT, which in a few left the potential's cell as it was.", "In our tests the cohesive energies of 22 transition metals missed by 0.4 eV per atom on average, and a compound carries its elements' errors in proportion.", "The states at the Fermi level are averaged over about 0.1 eV.", "A label such as Mg1 counts that element's sites, in the structure's order.", "The formation energy is relative to hcp Mg, fcc Ag and α-Ga.", "Our list of phases has no other structure of this formula, so none was compared."], "values": {"formation_energy_eV_per_atom": -0.152, "energy_above_hull_meV_per_atom": 27, "cohesive_energy_eV_per_atom": 2.32, "band_gap_eV": 0.0, "states_at_fermi_level_per_eV_per_atom": 0.27, "unenhanced_sommerfeld_coefficient_mJ_per_K2_per_mol_of_atoms": 0.64, "density_g_per_cm3": 4.77, "volume_Å3_per_atom": 18.78, "magnetic_order": "none", "dimensions_of_bonding": 3, "is_polar": false, "nearest_neighbours_Å": {"Mg–Ag": 2.78, "Mg–Ga": 2.81, "Mg–Mg": 2.93}, "neighbours": {"Mg1": "7 Ag at 2.84 to 2.97 Å and 7 Mg at 3.02 to 3.40 Å", "Mg2 and Mg5": "4 Ag at 2.82 to 3.03 Å, 3 Ga at 2.90 to 2.97 Å and 7 Mg at 2.98 to 3.47 Å", "Mg3": "8 Mg at 2.93 to 3.02 Å, 4 Ag (1 at 3.22, 2 at 3.28 and 1 at 3.32 Å) and 2 Ga at 3.24 Å", "Mg4": "4 Ag (1 at 2.80, 2 at 2.82 and 1 at 2.89 Å), 1 Ga at 2.81 Å and 8 Mg at 2.93 to 3.46 Å", "Mg6": "5 Ag at 2.78 to 2.89 Å, 1 Ga at 2.87 Å and 8 Mg at 2.96 to 3.56 Å", "Ag1": "8 Mg at 2.80 to 2.89 Å and 5 Ag (1 at 3.36, 2 at 3.39 and 2 at 3.44 Å)", "Ag2": "11 Mg at 2.82 to 3.32 Å and 3 Ag (1 at 3.36 and 2 at 3.44 Å)", "Ag3": "9 Mg at 2.78 to 3.22 Å, 4 Ag (2 at 3.33 and 2 at 3.39 Å) and 1 Ga at 3.38 Å", "Ga": "10 Mg at 2.81 to 3.24 Å and 2 Ag at 3.38 and 3.40 Å"}, "shortest_distances_of_other_pairs_Å": {"Ga–Ga": 3.59}, "lowest_mixture_of_other_formulas": [{"formula": "MgAg", "space_group": "Pm-3m", "share_of_atoms": 0.5, "formation_energy_eV_per_atom": -0.211, "structure_is_from": "the Materials Project"}, {"formula": "Mg5Ga2", "space_group": "Ibam", "share_of_atoms": 0.35, "formation_energy_eV_per_atom": -0.142, "structure_is_from": "the Materials Project"}, {"formula": "Mg2Ag", "space_group": "Fd-3m", "share_of_atoms": 0.15, "formation_energy_eV_per_atom": -0.16, "structure_is_from": "Alexandria"}], "energy_above_that_mixture_meV_per_atom": 27}, "structure": {"cell": {"a": 8.195, "b": 4.741, "c": 10.074, "beta": 106.3}, "sites": [["Mg", "2e", 0.0379, 0.25, 0.404], ["Mg", "2e", 0.253, 0.25, 0.9892], ["Mg", "2e", 0.347, 0.25, 0.2969], ["Mg", "2e", 0.4356, 0.25, 0.5998], ["Mg", "2e", 0.6584, 0.25, 0.1955], ["Mg", "2e", 0.8679, 0.25, 0.8045], ["Ag", "2e", 0.1477, 0.25, 0.6971], ["Ag", "2e", 0.7393, 0.25, 0.5077], ["Ag", "2e", 0.9607, 0.25, 0.1029], ["Ga", "2e", 0.5613, 0.25, 0.8892]], "relaxed_in": "r²SCAN", "before_relaxation": {"source": "a calculated one from the Alexandria database", "space_group": "P2_1/m", "cell": {"a": 8.222, "b": 4.8, "c": 10.191, "beta": 106.65}, "sites": [["Mg", "2e", 0.0386, 0.25, 0.4075], ["Mg", "2e", 0.2496, 0.25, 0.9916], ["Mg", "2e", 0.3486, 0.25, 0.3014], ["Mg", "2e", 0.4304, 0.25, 0.6035], ["Mg", "2e", 0.6608, 0.25, 0.199], ["Mg", "2e", 0.8623, 0.25, 0.8097], ["Ag", "2e", 0.1414, 0.25, 0.7015], ["Ag", "2e", 0.7371, 0.25, 0.5136], ["Ag", "2e", 0.9613, 0.25, 0.1084], ["Ga", "2e", 0.5558, 0.25, 0.8936]]}}, "notes_on_the_results": {"notes": ["DFT reaches this structure both by itself and after a learned potential has taken the relaxation's first steps. No distortion of lower symmetry was looked for, except any that an order of spins or orbitals brings, so the crystal may be unstable against one.", "The relaxed crystal is itself among the listed phases, one from Alexandria.", "No lower state came from starting with parallel spins."]}, "run_times": {"relaxation_and_ground_state": ["The learned potential PET-MAD, first guess at the structure, which DFT may not use (20 atoms): 14 s on 4 vCPUs (AMD EPYC).", "r²SCAN single point, 2 runs (20 atoms, spin-polarised): 24 s (24 k-points) and 39 s (32 k-points) on 4 vCPUs.", "r²SCAN single point, 4 runs (20 atoms): from 4 s (96 k-points, light settings) to 18 s (240 k-points) on 16 vCPUs (AMD EPYC), summing to 54 s.", "r²SCAN relaxation, 3 runs (20 atoms): from 8 s (36 k-points, 4 steps) to 42 s (120 k-points, 9 steps) on 16 vCPUs (AMD EPYC), summing to 81 s.", "r²SCAN single point with band energies (20 atoms, 120 k-points, bands at 191 k-points): 32 s on 16 vCPUs (AMD EPYC).", "Together these used 50 vCPU-minutes."]}}